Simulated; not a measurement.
{"formula": "YWB4", "space_group": "Pbam", "property": "surface energy and band edges", "of": {"face": "(2 1 1)", "termination": "YWB4, with YWB4 at 0.81 Å beneath it as cut"}, "method": {"name": "r²SCAN on a slab, with HSE06 for the band edges that are marked so", "program": "dft", "known_error": "In our tests on ten faces, ionisation energies were on average 0.4 eV off in HSE06 and 0.8 in r²SCAN, and up to 1.1 and 1.7 too low (MgO), and seven faces' affinities 0.3 and 0.4 eV off on average, and up to 0.9 and 1.2; the surface energy is untested."}, "notes": ["The band edges given are the crystal's own.", "Broken B–B bonds may be left dangling, and a face that rebonds can have a far lower energy and other band edges.", "The surface stress is rough: in our test on one face of a metal, it went from 0.8 to 1.9 N/m with the mesh and the thickness.", "The cut breaks 25.0 Y–B (2.67 to 2.82 Å), 17.9 W–B (2.36 to 2.40 Å), 8.9 Y–W (3.09 to 3.12 Å), 7.1 B–B (1.76 to 1.87 Å) and 0.9 W–W (2.50 Å) bonds per nm², besides 3.6 Y–Y (3.62 Å) contacts, for the two new faces together.", "The slab is bare and stoichiometric. A learned potential (PET-OMat) chose its cut and starting positions, from which r²SCAN relaxed it, with its middle held. A reconstruction may have been missed.", "The values leave out spin–orbit coupling.", "The remaining notes are on the crystal's structure and ground state.", "In an intermetallic compound, boride, carbide or silicide of a transition metal, the gap in r²SCAN can be too wide as well as too narrow."], "caution": "Some of these results are doubtful; see the notes after them.", "structure": {"cell": {"a": 6.03, "b": 11.653, "c": 3.62}, "sites": [["Y", "4g", 0.1272, 0.1494, 0], ["W", "4g", 0.1297, 0.4161, 0], ["B", "4h", 0.024, 0.693, 0.5], ["B", "4h", 0.1136, 0.5472, 0.5], ["B", "4h", 0.1341, 0.9681, 0.5], ["B", "4h", 0.214, 0.8139, 0.5]], "relaxed_in": "r²SCAN", "starting_structure": "a calculated one from the Materials Project", "slab": {"atoms": 192, "thickness_A": 18.2, "surface_cell": {"a": 9.42, "b": 12.2, "gamma": 76.8}}}, "values": {"surface_energy_J_per_m2": 2.48, "ionisation_energy_eV": 4.28, "electron_affinity_eV": 3.99, "ionisation_energy_hse06_eV": 4.42, "electron_affinity_hse06_eV": 4.0, "work_function_eV": 4.04, "gap_at_face_eV": 0.0, "tensile_surface_stress_averaged_over_directions_N_per_m": 2.3, "outer_atoms_move_out_from_slab_middle_A": {"Y": 0.03, "B": {"least": -0.27, "greatest": 0.01}, "W": -0.18}}, "ground_state": {"method": "r²SCAN", "program": "dft", "energy_above_hull_meV_per_atom": 0, "magnetic_order": "none"}, "notes_on_the_results": {"notes": ["The face has states of its own at the Fermi level. Moments or a larger reconstruction could open a gap and lower the energy.", "HSE06 was run on a mesh that is coarse for a slab with no gap, so its band edges are less sure."]}, "run_times": {"this_property": ["The learned potential PET-OMat, first guess at the structure, which DFT may not use (24 atoms): 8 s on 4 vCPUs (Intel Xeon).", "The learned potential PET-OMat, screening and relaxations of candidate slabs, 3 runs (at most 128 atoms): from 71 s (1 face) to 3.6 min (14 faces) on 16 vCPUs (AMD EPYC), summing to 6.2 min.", "r²SCAN relaxation in a fixed cell, 2 runs (120 atoms, cell with vacuum): 5 s (12 k-points, 5 steps) and 7 s (6 k-points, 13 steps) on one H100 GPU.", "r²SCAN relaxation in a fixed cell, 2 runs (24 atoms, cell with vacuum): 29 s (28 k-points, 6 steps) and 88 s (60 k-points, 4 steps) on 4 vCPUs.", "r²SCAN single point (120 atoms, 30 k-points, cell with vacuum): 6 s on one H100 GPU.", "r²SCAN single point, 3 runs (24 atoms): from 44 s (810 k-points) to 4.2 min (870 k-points) on 4 vCPUs, summing to 6.2 min.", "r²SCAN relaxation in a fixed cell, 5 runs (cell with vacuum): from 28 s (48 atoms, 14 k-points, 6 steps) to 4.7 min (192 atoms, 12 k-points, 7 steps) on 16 vCPUs, summing to 7.7 min.", "r²SCAN single point, 7 runs: from 17 s (24 atoms, 825 k-points) to 7.1 min (192 atoms, 30 k-points, cell with vacuum) on 16 vCPUs, summing to 13 min.", "r²SCAN single point (24 atoms, 24 k-points, cell with vacuum): 30 s on 4 vCPUs (Intel Xeon).", "HSE06 single point with band energies, 3 runs (24 atoms, 64 k-points): from 31 s (bands at 8 k-points) to 70 s (bands at 6 k-points) on 16 vCPUs, summing to 2.4 min.", "r²SCAN single point with band energies, 2 runs (24 atoms, bands at 1 k-point): 8 s (64 k-points) and 9 s (72 k-points) on 4 vCPUs (AMD EPYC).", "HSE06 single point, 3 runs (cell with vacuum): from 75 s (24 atoms, 24 k-points) to 13 min (120 atoms, 6 k-points) on 16 vCPUs, summing to 18 min.", "Together these used 13 vCPU-hours and 18 s of an H100.", "These runs were for 3 cuts of its faces together."]}}